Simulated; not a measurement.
{"formula": "TlUCl4", "space_group": "C2/c", "property": "orbital make-up of the electronic states", "method": {"name": "r²SCAN+U (U = 1 eV on uranium), with Löwdin's projections of the states", "program": "dft", "known_error": "We haven't tested it with a U on an f shell, and without a U another choice of orbitals often changes a share by 10 to 60% of itself, and typically moves a centre by 0.1 eV, or by 0.3 for an early metal's d and 0.7 for a metal's p."}, "notes": ["The DFT code projects the states on free atoms' orbitals, made orthogonal by Löwdin's method, and our own script averages over energy, so counts and shares are approximate.", "A shell's centre is the mean energy of the middle 80% of its filled states, over all its element's atoms, and its marks are the means around their 10% and 90% points. Its count includes its share of the bonds, so a formally empty shell has one too.", "Energies are from the valence-band top, and states are counted down to −12 eV, or −17 for Tl 6s, Tl 6p, U 6d and Cl 3p. A shell may have gaps between its marks, so its centre is a mean and needn't be a level. Weight in a distant band can pull a mark far out, and the centre too.", "The U lowers the filled states of the shell that it acts on and raises the empty ones, so these figures depend on its size.", "In reality the 5f states of U are much changed by spin–orbit coupling and by correlation, which are left out, so their figures are only a rough guide.", "The shares of the highest filled and the lowest empty state are means over any states that are degenerate with them. Those within 0.3 eV can differ, since a flatter band nearby can outweigh that state.", "The rest of the states lies in shells that aren't named, such as most elements' outer s, or in no orbital, as between the atoms. Most metals' empty p shells aren't projected on, so their neighbours' counts and shares take in part of that weight.", "The d shell of U is wide enough to take in part of the neighbours' states, so its weight in the filled states can be too high.", "These states are calculated without spin–orbit coupling, which would split Tl 6p.", "The remaining notes are on the crystal's structure and ground state.", "The ground state's moments on uranium are the spins alone, without the orbital moments that spin–orbit coupling brings. The real moments on uranium, and their order, may be quite different, or they may vanish.", "The ground state's two gaps alone don't show whether spin–orbit coupling has inverted the bands.", "In our tests on UO₂, CeO₂ and CeF₃, the gap in r²SCAN+U was about 1 to 3 eV too narrow (against the measured gaps in Chen and Kaltsoyannis, J. Phys. Chem. C 126, 11426, 2022; Lukens et al., Chemical Science, 2023; and Itoh et al., Journal of Luminescence, 2009).", "r²SCAN+U can choose the wrong magnetic order, or give one to a crystal that really has none."], "caution": "The crystal's structure or ground state is in some doubt; see the notes after the results.", "values": {"filled_shells": {"Tl 6s": {"electrons_per_atom": 2.0, "centre_eV": -4.56, "lower_mark_eV": -6.0, "upper_mark_eV": -2.2}, "Tl 6p": {"electrons_per_atom": 0.6, "centre_eV": null, "lower_mark_eV": null, "upper_mark_eV": -2.8}, "U 6d": {"electrons_per_atom": 1.9, "centre_eV": null, "lower_mark_eV": null, "upper_mark_eV": -1.4}, "U 5f": {"electrons_per_atom": 3.0, "centre_eV": -0.62, "lower_mark_eV": -2.9, "upper_mark_eV": -0.3}, "Cl 3p": {"electrons_per_atom": 5.4, "centre_eV": -3.65, "lower_mark_eV": -5.0, "upper_mark_eV": -2.5}}, "shares_within_0.3_eV_of_the_valence_band_top_percent": {"U 5f": 69, "U 6d": 16, "Cl 3p": 12, "Tl 6p": 1, "the rest": 1}, "shares_within_0.3_eV_of_the_conduction_band_bottom_percent": {"U 5f": 73, "U 6d": 15, "Cl 3p": 10, "the rest": 1}, "shares_of_the_highest_filled_state_percent": {"U 6d": 60, "U 5f": 18, "Cl 3p": 18, "Tl 6s": 1, "the rest": 2}, "shares_of_the_lowest_empty_state_percent": {"U 5f": 91, "Cl 3p": 8}, "other_spins_edge_below_the_valence_band_top_eV": 1.97, "other_spins_edge_above_the_conduction_band_bottom_eV": 1.12, "top_and_bottom_have_opposite_spins": false}, "structure": {"cell": {"a": 9.373, "b": 13.642, "c": 6.87, "beta": 122.33}, "sites": [["Tl", "4e", 0, 0.1387, 0.25], ["U", "4e", 0, 0.5033, 0.25], ["Cl", "8f", 0.0908, 0.3397, 0.5601], ["Cl", "8f", 0.2218, 0.0532, 0.7916]], "relaxed_in": "r²SCAN+U (U = 1 eV on uranium)", "starting_structure": "a calculated one from the Alexandria database"}, "ground_state": {"method": "r²SCAN+U", "program": "dft", "energy_above_hull_meV_per_atom": 99, "magnetic_order": "ferromagnetic", "kind_of_order_is_decided_in_this_method": false}, "notes_on_the_results": {"notes": ["Part of Tl 6p lies far down, among the s bands, which pull its lower mark down to −15.7 eV, and can pull its centre too, which comes out at −6.01 eV, so neither is given as a value.", "Part of U 6d lies far down, among the s bands, which pull its lower mark down to −15.7 eV, and can pull its centre too, which comes out at −5.71 eV, so neither is given as a value.", "The remaining notes are on the crystal's structure and ground state.", "The magnetic order is undecided, since the lowest states are too close to rank with confidence.", "The electrons with a U may settle in several states, and this is the lowest that a search found in this cell."]}, "run_times": {"this_property": ["r²SCAN+U single point with density of states (12 atoms, 5×5×5 k-mesh, 9×9×9 k-mesh for the density of states, spin-polarised): 2.6 min on 16 vCPUs (Intel Xeon)."]}}